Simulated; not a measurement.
{"formula": "NiCu", "space_group": "Pmma", "property": "electric field gradients and quadrupole couplings", "method": {"name": "r²SCAN", "program": "our DFT code", "known_error": "In our tests on 74 crystals, none a known magnet or with a U, 83 quadrupole couplings lay typically 10% from the measured ones, but small ones can be far off, and in four salts with nearly degenerate d orbitals Fe's Mössbauer splittings were mostly 1.6 to 3 times too large."}, "notes": ["The gradients are for atoms at rest. Vzz is the tensor's principal value of largest size. A coupling is the size of eQVzz/h, for the isotope's tabulated quadrupole moment Q (Stone, IAEA, INDC(NDS)-0833, 2021).", "The gradient at Ni is less sure than the known error says. In our repeats of gradients over 0.3 × 10²¹ V/m² that passed our other checks, our DFT code's and VASP's sizes differed by over a quarter at 17 of 48 sites of Ni and 12 of 44 of Ir, against 4% of all others.", "The gradients are those of the magnetic state, whose order, uneven filling of the orbitals or slight distortion can give a site a gradient or an asymmetry that the structure's symmetry forbids. Where it makes a site's atoms differ, the largest is given. An NQR line leaves out the hyperfine field of that order, which would split it."], "caution": "Some of these results are doubtful; see the notes after them.", "values": {"sites": {"Ni": {"Vzz_1e21_V_per_m2": 0.86, "asymmetry": 0.44, "isotope": "61Ni", "quadrupole_coupling_size_MHz": 3.38, "highest_NQR_line_MHz": 1.74}, "Cu": {"Vzz_1e21_V_per_m2": 0.57, "asymmetry": 0.01, "Vzz_axis": "along b (towards a neighbouring Cu)", "isotope": "63Cu", "quadrupole_coupling_size_MHz": 3.03, "highest_NQR_line_MHz": 1.52}}}, "structure": {"cell": {"a": 4.08, "b": 2.485, "c": 4.315}, "sites": [["Ni", "2e", 0.25, 0, 0.1591], ["Cu", "2f", 0.25, 0.5, 0.6632]], "relaxed_in": "r²SCAN", "starting_structure": "a calculated one from the Open Quantum Materials Database"}, "ground_state": {"method": "r²SCAN", "program": "our DFT code", "energy_above_hull_meV_per_atom": 83, "magnetic_order": "antiferromagnetic", "kind_of_order_is_decided_in_this_method": false}, "notes_on_the_results": {"notes": ["By Löwdin's projections, Cu's d orbitals hold 9.76 electrons, and dxy + dx²−y² − (dxz + dyz)/2 − dz² is +0.01, with z along the axis of Vzz. These counts move charge from anions to cations, so they compare only between sites with like neighbours, and to about 0.03 electron. A positive imbalance makes Vzz more positive, but uneven p orbitals, which aren't counted, often outweigh it.", "At Ni, a coarser mesh of k-points may change the gradient by up to a quarter, or by 0.04 × 10²¹ V/m² where it is small.", "The remaining notes are on the crystal's structure and ground state.", "Another structure of this formula, one from the Materials Project in space group R-3m, lies 44 meV per atom below the crystal.", "The magnetic order is undecided, since the lowest states are too close to rank with confidence. DFT often gives a metal weak moments that the real one lacks, so this one's may not be real."]}, "run_times": {"this_property": ["Our DFT code, r²SCAN single point with electric field gradients, 2 runs (8 atoms, spin-polarised): 35 s (1,980 k-points) and 58 s (4,508 k-points) on 16 vCPUs (AMD EPYC).", "Our DFT code, r²SCAN single point (8 atoms, 2,400 k-points, spin-polarised): 44 s on 16 vCPUs (AMD EPYC).", "Together these used 37 vCPU-minutes."]}}